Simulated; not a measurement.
{"material": "amorphous Ca₂Nb₂O₇ on 4H-SiC", "family": "amorphous insulators on GaN and silicon carbide", "design": {"channel": "4H-SiC", "host": "Nb", "guest": "Ca", "share": 0.5, "nitrogen": 0}, "what": "one periodic stack of amorphous Ca₂Nb₂O₇ and 4H-SiC(0001), with two interfaces", "formula": "Ca18Nb18C120H24O75Si120", "method": "Quenched from the melt with the learned potential PET-MAD, and partly relaxed in r²SCAN with the channel's inner planes held. The barriers use this stack's line-up, HSE06 edges for the channel, and dielectric-dependent PBE0 edges for the vibrating glass. The channel is two mirrored halves, whose backs are capped with hydrogen and face each other across a gap.", "check_against_measurements": {"summary": "Barriers for holes were compared with 18 photoemission values from three groups, mostly of simple oxides on GaN. A change of insulator within one group's values was 0.63 eV off, against 1.03 eV for predicting no change, but among the metal oxides alone it was hardly better than predicting no change. Barriers for electrons failed the same check (1.6 eV off, no better than no change), and oxynitrides, the interface's own dipole and the other properties are unchecked.", "properties": {"barrier for holes": {"bar": "missed, with an error in a change of 0.63 eV, where 0.5 was allowed and predicting no change gives 1.03", "least_change_taken_as_resolved": "0.65 eV"}}, "failed": {"barrier for electrons": "an error in a change of 1.63 eV, against a bar of 0.50 and 1.60 for predicting no change"}}, "known_limit": "Against 12 measured cases on GaN and SiC, ten of this method's conduction edges were within about 0.8 eV, as often high as low. MgO's was about 3 eV too low, and that of an oxide of Al and Ti 1.5 eV too high. So a change in the barrier for electrons between insulators was no better than predicting none.", "caveats": ["By our own rule, a cell is partly crystallised if its cations' strongest Bragg peak is over half a perfect crystal's. Glassy ones have 0.15 to 0.4 of it, and some lie between.", "The hybrid's gaps of these glasses can miss those of real films by about 2 eV either way. Silica's is 9.9 eV against a measured 8.9 (Afanas'ev and Stesmans, 2000), and MgO's barriers on GaN are 2.3 eV for holes and 0.1 for electrons, against a measured 1.2 and 2.8 (Supardan and colleagues, 2019)."], "quench_ps": 13.8, "partly_crystallised": false, "strongest_bragg_peak_of_the_cations": 0.288, "barriers_ev": {"electrons": -0.296, "holes": 3.162}, "r2scan_gap_at_one_k_point_ev": 0.66, "largest_force_left_ev_angstrom": 0.117, "structure_from_learned_potential": {"lattice_angstrom": [[9.228, 5.328, 0.0], [-9.228, 5.328, 0.0], [0.0, 0.0, 50.481]], "sites_fractional": [["Si", 0.9974, 0.5035, 0.5421], ["Si", 0.1632, 0.8318, 0.5441], ["Si", 0.0024, 0.0045, 0.5417], ["Si", 0.1624, 0.3358, 0.5421], ["Si", 0.3252, 0.668, 0.5443], ["Si", 0.3351, 0.1681, 0.5416], ["Si", 0.4954, 0.5016, 0.5433], ["Si", 0.6647, 0.8315, 0.5433], ["Si", 0.5018, 0.9987, 0.5432], ["Si", 0.6698, 0.3321, 0.5435], ["Si", 0.8292, 0.6654, 0.5434], ["Si", 0.8274, 0.1604, 0.5432], ["C", 0.1638, 0.6687, 0.53], ["C", 0.3324, 0.9988, 0.5314], ["C", 0.1692, 0.1713, 0.5298], ["C", 0.3288, 0.5022, 0.5309], ["C", 0.4971, 0.8304, 0.531], ["C", 0.5014, 0.3351, 0.5311], ["C", 0.6634, 0.6661, 0.5305], ["C", 0.8319, 0.9979, 0.5302], ["C", 0.6651, 0.1648, 0.53], ["C", 0.8313, 0.5007, 0.53], ["C", 0.9989, 0.8341, 0.531], ["C", 0.9945, 0.3322, 0.5309], ["Si", 0.1664, 0.6673, 0.493], ["Si", 0.3331, 0.9994, 0.4933], ["Si", 0.1674, 0.1678, 0.4926], ["Si", 0.3326, 0.5008, 0.4933], ["Si", 0.4994, 0.8324, 0.4934], ["Si", 0.5006, 0.3339, 0.4933], ["Si", 0.6661, 0.6667, 0.4932], ["Si", 0.8326, 0.9992, 0.493], ["Si", 0.6665, 0.1664, 0.493], ["Si", 0.8328, 0.5001, 0.493], ["Si", 0.9998, 0.833, 0.4934], ["Si", 0.9987, 0.333, 0.4932], ["C", 0.1667, 0.5, 0.4806], ["C", 0.3333, 0.8333, 0.4806], ["C", 0.1667, 1.0, 0.4806], ["C", 0.3333, 0.3333, 0.4806], ["C", 0.5, 0.6667, 0.4806], ["C", 0.5, 0.1667, 0.4806], ["C", 0.6667, 0.5, 0.4806], ["C", 0.8333, 0.8333, 0.4806], ["C", 0.6667, 1.0, 0.4806], ["C", 0.8333, 0.3333, 0.4806], ["C", 0.0, 0.6667, 0.4806], ["C", 0.0, 0.1667, 0.4806], ["Si", 0.1667, 0.5, 0.4431], ["Si", 0.3333, 0.8333, 0.4431], ["Si", 0.1667, 1.0, 0.4431], ["Si", 0.3333, 0.3333, 0.4431], ["Si", 0.5, 0.6667, 0.4431], ["Si", 0.5, 0.1667, 0.4431], ["Si", 0.6667, 0.5, 0.4431], ["Si", 0.8333, 0.8333, 0.4431], ["Si", 0.6667, 1.0, 0.4431], ["Si", 0.8333, 0.3333, 0.4431], ["Si", 0.0, 0.6667, 0.4431], ["Si", 0.0, 0.1667, 0.4431], ["C", 0.1667, 0.6667, 0.4306], ["C", 0.3333, 0.0, 0.4306], ["C", 0.1667, 0.1667, 0.4306], ["C", 0.3333, 0.5, 0.4306], ["C", 0.5, 0.8333, 0.4306], ["C", 0.5, 0.3333, 0.4306], ["C", 0.6667, 0.6667, 0.4306], ["C", 0.8333, 0.0, 0.4306], ["C", 0.6667, 0.1667, 0.4306], ["C", 0.8333, 0.5, 0.4306], ["C", 0.0, 0.8333, 0.4306], ["C", 0.0, 0.3333, 0.4306], ["Si", 0.1667, 0.6667, 0.3932], ["Si", 0.3333, 0.0, 0.3932], ["Si", 0.1667, 0.1667, 0.3932], ["Si", 0.3333, 0.5, 0.3932], ["Si", 0.5, 0.8333, 0.3932], ["Si", 0.5, 0.3333, 0.3932], ["Si", 0.6667, 0.6667, 0.3932], ["Si", 0.8333, 0.0, 0.3932], ["Si", 0.6667, 0.1667, 0.3932], ["Si", 0.8333, 0.5, 0.3932], ["Si", 0.0, 0.8333, 0.3932], ["Si", 0.0, 0.3333, 0.3932], ["C", 1.0, 0.5, 0.3809], ["C", 0.1667, 0.8333, 0.3809], ["C", 0.0, 0.0, 0.3809], ["C", 0.1667, 0.3333, 0.3809], ["C", 0.3333, 0.6667, 0.3809], ["C", 0.3333, 0.1667, 0.3809], ["C", 0.5, 0.5, 0.3809], ["C", 0.6667, 0.8333, 0.3809], ["C", 0.5, 1.0, 0.3809], ["C", 0.6667, 0.3333, 0.3809], ["C", 0.8333, 0.6667, 0.3809], ["C", 0.8333, 0.1667, 0.3809], ["Si", 1.0, 0.5, 0.3434], ["Si", 0.1667, 0.8333, 0.3434], ["Si", 0.0, 0.0, 0.3434], ["Si", 0.1667, 0.3333, 0.3434], ["Si", 0.3333, 0.6667, 0.3434], ["Si", 0.3333, 0.1667, 0.3434], ["Si", 0.5, 0.5, 0.3434], ["Si", 0.6667, 0.8333, 0.3434], ["Si", 0.5, 1.0, 0.3434], ["Si", 0.6667, 0.3333, 0.3434], ["Si", 0.8333, 0.6667, 0.3434], ["Si", 0.8333, 0.1667, 0.3434], ["C", 0.1667, 0.6667, 0.3309], ["C", 0.3333, 0.0, 0.3309], ["C", 0.1667, 0.1667, 0.3309], ["C", 0.3333, 0.5, 0.3309], ["C", 0.5, 0.8333, 0.3309], ["C", 0.5, 0.3333, 0.3309], ["C", 0.6667, 0.6667, 0.3309], ["C", 0.8333, 0.0, 0.3309], ["C", 0.6667, 0.1667, 0.3309], ["C", 0.8333, 0.5, 0.3309], ["C", 0.0, 0.8333, 0.3309], ["C", 0.0, 0.3333, 0.3309], ["H", 0.1667, 0.6667, 0.3097], ["H", 0.3333, 0.0, 0.3097], ["H", 0.1667, 0.1667, 0.3097], ["H", 0.3333, 0.5, 0.3097], ["H", 0.5, 0.8333, 0.3097], ["H", 0.5, 0.3333, 0.3097], ["H", 0.6667, 0.6667, 0.3097], ["H", 0.8333, 0.0, 0.3097], ["H", 0.6667, 0.1667, 0.3097], ["H", 0.8333, 0.5, 0.3097], ["H", 0.0, 0.8333, 0.3097], ["H", 0.0, 0.3333, 0.3097], ["Si", 0.0022, 0.5038, 0.0], ["Si", 0.1697, 0.8359, 0.9998], ["Si", 0.0006, 0.003, 0.0011], ["Si", 0.1655, 0.3336, 0.9987], ["Si", 0.3341, 0.6701, 0.9999], ["Si", 0.3319, 0.1674, 0.9975], ["Si", 0.5022, 0.5043, 0.9987], ["Si", 0.6668, 0.8361, 0.0008], ["Si", 0.5017, 0.0022, 0.0002], ["Si", 0.668, 0.3347, 1.0], ["Si", 0.8325, 0.6693, 0.9999], ["Si", 0.8343, 0.1697, 0.9999], ["C", 0.1682, 0.6688, 0.0128], ["C", 0.3353, 0.0026, 0.0121], ["C", 0.1674, 0.1683, 0.0125], ["C", 0.3347, 0.5028, 0.0116], ["C", 0.5001, 0.835, 0.0128], ["C", 0.5005, 0.3358, 0.011], ["C", 0.667, 0.6693, 0.0127], ["C", 0.8333, 0.0029, 0.0128], ["C", 0.6678, 0.1685, 0.0126], ["C", 0.8342, 0.5027, 0.012], ["C", 0.0011, 0.8347, 0.0121], ["C", 0.9991, 0.3356, 0.0122], ["Si", 0.1672, 0.667, 0.0499], ["Si", 0.3336, 0.0007, 0.0494], ["Si", 0.1673, 0.1672, 0.0495], ["Si", 0.3337, 0.5004, 0.0492], ["Si", 0.4996, 0.8333, 0.0499], ["Si", 0.4996, 0.3336, 0.049], ["Si", 0.6664, 0.6668, 0.0498], ["Si", 0.8334, 0.0008, 0.05], ["Si", 0.6668, 0.167, 0.0498], ["Si", 0.8334, 0.5004, 0.0496], ["Si", 0.0004, 0.8336, 0.0497], ["Si", 0.9998, 0.3336, 0.0495], ["C", 0.1667, 0.5, 0.0622], ["C", 0.3333, 0.8333, 0.0622], ["C", 0.1667, 1.0, 0.0622], ["C", 0.3333, 0.3333, 0.0622], ["C", 0.5, 0.6667, 0.0622], ["C", 0.5, 0.1667, 0.0622], ["C", 0.6667, 0.5, 0.0622], ["C", 0.8333, 0.8333, 0.0622], ["C", 0.6667, 1.0, 0.0622], ["C", 0.8333, 0.3333, 0.0622], ["C", 0.0, 0.6667, 0.0622], ["C", 0.0, 0.1667, 0.0622], ["Si", 0.1667, 0.5, 0.0998], ["Si", 0.3333, 0.8333, 0.0998], ["Si", 0.1667, 1.0, 0.0998], ["Si", 0.3333, 0.3333, 0.0998], ["Si", 0.5, 0.6667, 0.0998], ["Si", 0.5, 0.1667, 0.0998], ["Si", 0.6667, 0.5, 0.0998], ["Si", 0.8333, 0.8333, 0.0998], ["Si", 0.6667, 1.0, 0.0998], ["Si", 0.8333, 0.3333, 0.0998], ["Si", 0.0, 0.6667, 0.0998], ["Si", 0.0, 0.1667, 0.0998], ["C", 0.1667, 0.6667, 0.1122], ["C", 0.3333, 0.0, 0.1122], ["C", 0.1667, 0.1667, 0.1122], ["C", 0.3333, 0.5, 0.1122], ["C", 0.5, 0.8333, 0.1122], ["C", 0.5, 0.3333, 0.1122], ["C", 0.6667, 0.6667, 0.1122], ["C", 0.8333, 0.0, 0.1122], ["C", 0.6667, 0.1667, 0.1122], ["C", 0.8333, 0.5, 0.1122], ["C", 0.0, 0.8333, 0.1122], ["C", 0.0, 0.3333, 0.1122], ["Si", 0.1667, 0.6667, 0.1496], ["Si", 0.3333, 0.0, 0.1496], ["Si", 0.1667, 0.1667, 0.1496], ["Si", 0.3333, 0.5, 0.1496], ["Si", 0.5, 0.8333, 0.1496], ["Si", 0.5, 0.3333, 0.1496], ["Si", 0.6667, 0.6667, 0.1496], ["Si", 0.8333, 0.0, 0.1496], ["Si", 0.6667, 0.1667, 0.1496], ["Si", 0.8333, 0.5, 0.1496], ["Si", 0.0, 0.8333, 0.1496], ["Si", 0.0, 0.3333, 0.1496], ["C", 1.0, 0.5, 0.162], ["C", 0.1667, 0.8333, 0.162], ["C", 0.0, 0.0, 0.162], ["C", 0.1667, 0.3333, 0.162], ["C", 0.3333, 0.6667, 0.162], ["C", 0.3333, 0.1667, 0.162], ["C", 0.5, 0.5, 0.162], ["C", 0.6667, 0.8333, 0.162], ["C", 0.5, 1.0, 0.162], ["C", 0.6667, 0.3333, 0.162], ["C", 0.8333, 0.6667, 0.162], ["C", 0.8333, 0.1667, 0.162], ["Si", 1.0, 0.5, 0.1995], ["Si", 0.1667, 0.8333, 0.1995], ["Si", 0.0, 0.0, 0.1995], ["Si", 0.1667, 0.3333, 0.1995], ["Si", 0.3333, 0.6667, 0.1995], ["Si", 0.3333, 0.1667, 0.1995], ["Si", 0.5, 0.5, 0.1995], ["Si", 0.6667, 0.8333, 0.1995], ["Si", 0.5, 1.0, 0.1995], ["Si", 0.6667, 0.3333, 0.1995], ["Si", 0.8333, 0.6667, 0.1995], ["Si", 0.8333, 0.1667, 0.1995], ["C", 0.1667, 0.6667, 0.212], ["C", 0.3333, 0.0, 0.212], ["C", 0.1667, 0.1667, 0.212], ["C", 0.3333, 0.5, 0.212], ["C", 0.5, 0.8333, 0.212], ["C", 0.5, 0.3333, 0.212], ["C", 0.6667, 0.6667, 0.212], ["C", 0.8333, 0.0, 0.212], ["C", 0.6667, 0.1667, 0.212], ["C", 0.8333, 0.5, 0.212], ["C", 0.0, 0.8333, 0.212], ["C", 0.0, 0.3333, 0.212], ["H", 0.1667, 0.6667, 0.2332], ["H", 0.3333, 0.0, 0.2332], ["H", 0.1667, 0.1667, 0.2332], ["H", 0.3333, 0.5, 0.2332], ["H", 0.5, 0.8333, 0.2332], ["H", 0.5, 0.3333, 0.2332], ["H", 0.6667, 0.6667, 0.2332], ["H", 0.8333, 0.0, 0.2332], ["H", 0.6667, 0.1667, 0.2332], ["H", 0.8333, 0.5, 0.2332], ["H", 0.0, 0.8333, 0.2332], ["H", 0.0, 0.3333, 0.2332], ["O", 0.9351, 0.5934, 0.6242], ["O", 0.8189, 0.8442, 0.9261], ["Ca", 0.256, 0.2487, 0.7155], ["Ca", 0.1012, 0.4161, 0.6619], ["O", 0.564, 0.3297, 0.638], ["Ca", 0.7721, 0.7939, 0.7943], ["O", 0.3226, 0.1574, 0.9661], ["Nb", 0.684, 0.252, 0.6533], ["O", 0.9944, 0.7862, 0.7938], ["O", 0.349, 0.8346, 0.9231], ["O", 0.4475, 0.3155, 0.6878], ["Nb", 0.6554, 0.9727, 0.6028], ["O", 0.8738, 0.2958, 0.6469], ["O", 0.8142, 0.1409, 0.5753], ["O", 0.7756, 0.4506, 0.6738], ["O", 0.8295, 0.1643, 0.9666], ["O", 0.1513, 0.3262, 0.5754], ["O", 0.5004, 0.8354, 0.6217], ["O", 0.3651, 0.3456, 0.9048], ["Nb", 0.5184, 0.8499, 0.7628], ["O", 0.5407, 0.7778, 0.6753], ["O", 0.6124, 0.8913, 0.7288], ["O", 0.159, 0.3334, 0.9676], ["O", 0.2612, 0.0706, 0.7418], ["O", 0.9649, 0.8174, 0.6602], ["Ca", 0.6404, 0.4738, 0.5995], ["O", 0.2588, 0.0389, 0.8962], ["Ca", 0.7599, 0.1525, 0.7136], ["Ca", 0.3685, 0.2348, 0.8242], ["Nb", 0.0231, 0.8314, 0.8311], ["O", 0.9872, 0.9996, 0.9686], ["O", 0.5216, 0.6969, 0.9266], ["O", 0.8204, 0.6638, 0.5752], ["Ca", 0.3956, 0.8648, 0.6619], ["O", 0.3386, 0.0704, 0.6519], ["O", 0.2274, 0.6192, 0.6893], ["O", 0.3652, 0.6636, 0.7691], ["Nb", 0.1949, 0.1988, 0.5951], ["Nb", 0.3625, 0.2496, 0.655], ["O", 0.6819, 0.0196, 0.9267], ["O", 0.112, 0.0637, 0.621], ["O", 0.1838, 0.2416, 0.67], ["Nb", 0.4223, 0.2225, 0.8947], ["O", 0.8095, 0.9924, 0.6228], ["Ca", 0.303, 0.4485, 0.9359], ["Ca", 0.1606, 0.9971, 0.9394], ["O", 0.3279, 0.3397, 0.6209], ["O", 0.1917, 0.0059, 0.8329], ["Ca", 0.4045, 0.5948, 0.6068], ["Nb", 0.4231, 0.5056, 0.7641], ["Ca", 0.8746, 0.5531, 0.8946], ["Nb", 0.5053, 0.8508, 0.9414], ["Nb", 0.1469, 0.5262, 0.7208], ["O", 0.5108, 0.9933, 0.5753], ["Nb", 0.4562, 0.1703, 0.7548], ["Nb", 0.1289, 0.6566, 0.6038], ["Ca", 0.1643, 0.8417, 0.762], ["O", 0.4582, 0.3628, 0.7446], ["Nb", 0.8357, 0.6314, 0.6533], ["O", 0.2335, 0.8037, 0.6271], ["Ca", 0.3667, 0.0117, 0.605], ["O", 0.0251, 0.7053, 0.8579], ["O", 0.6644, 0.8391, 0.9681], ["O", 0.7064, 0.649, 0.6322], ["O", 0.4222, 0.9573, 0.7605], ["O", 0.0552, 0.7258, 0.9186], ["O", 0.1693, 0.8292, 0.9676], ["O", 0.2626, 0.4467, 0.7359], ["O", 0.3362, 0.6879, 0.9667], ["O", 0.0145, 0.5227, 0.9675], ["O", 0.4742, 0.2025, 0.7894], ["Ca", 0.8679, 0.3267, 0.6005], ["O", 0.6818, 0.3272, 0.9676], ["O", 0.4848, 0.5026, 0.5752], ["O", 0.6324, 0.1326, 0.6212], ["O", 0.5463, 0.1887, 0.9183], ["O", 0.6683, 0.8388, 0.5763], ["O", 0.6085, 0.1125, 0.6788], ["O", 0.1635, 0.8247, 0.577], ["O", 0.6285, 0.238, 0.7347], ["O", 0.161, 0.5192, 0.6208], ["O", 0.6104, 0.6621, 0.7609], ["O", 0.8386, 0.3527, 0.9187], ["O", 0.3888, 0.4286, 0.7964], ["O", 0.6581, 0.9218, 0.7873], ["Ca", 0.8883, 0.8479, 0.6023], ["Nb", 0.6788, 0.6565, 0.9411], ["O", 0.6877, 0.5443, 0.9158], ["O", 0.9913, 0.3569, 0.7078], ["O", 0.0033, 0.5155, 0.5744], ["O", 0.8602, 0.8429, 0.8346], ["O", 0.6838, 0.3308, 0.5753], ["Nb", 0.8722, 0.0271, 0.9414], ["Ca", 0.2216, 0.8256, 0.8853], ["Ca", 0.9722, 0.0353, 0.657], ["O", 0.0934, 0.6367, 0.7396], ["O", 0.5161, 0.5225, 0.9661], ["O", 0.8335, 0.9944, 0.6932], ["O", 0.8161, 0.6672, 0.9675], ["O", 0.302, 0.6669, 0.5766], ["Ca", 0.6497, 0.4415, 0.7122], ["O", 0.7218, 0.6667, 0.6955], ["O", 0.0244, 0.0287, 0.5737], ["O", 0.4916, 0.2688, 0.8608], ["Nb", 0.1459, 0.6596, 0.9423], ["Nb", 0.7036, 0.2212, 0.9395], ["Nb", 0.6756, 0.8126, 0.6992], ["O", 0.5171, 0.9994, 0.9677], ["O", 0.3287, 0.1643, 0.5756], ["O", 0.1726, 0.5488, 0.9189], ["O", 0.017, 0.1327, 0.9208]]}, "structure_after_r2scan": {"lattice_angstrom": [[9.228, 5.328, 0.0], [-9.228, 5.328, 0.0], [0.0, 0.0, 50.481]], "sites_fractional": [["Si", 0.9998, 0.5027, 0.542], ["Si", 0.1648, 0.8307, 0.5441], ["Si", 0.0027, 0.0028, 0.5411], ["Si", 0.1637, 0.3337, 0.5423], ["Si", 0.3279, 0.6658, 0.5437], ["Si", 0.3362, 0.1669, 0.5414], ["Si", 0.4981, 0.4998, 0.5433], ["Si", 0.668, 0.83, 0.5424], ["Si", 0.5038, 0.9967, 0.5435], ["Si", 0.6715, 0.3302, 0.5438], ["Si", 0.8303, 0.6625, 0.5431], ["Si", 0.8282, 0.1588, 0.5432], ["C", 0.1662, 0.6679, 0.53], ["C", 0.3343, 0.9978, 0.5317], ["C", 0.1701, 0.1697, 0.5297], ["C", 0.3306, 0.5, 0.5311], ["C", 0.4992, 0.8292, 0.5311], ["C", 0.503, 0.3334, 0.5313], ["C", 0.665, 0.6641, 0.5302], ["C", 0.8336, 0.9976, 0.5299], ["C", 0.6657, 0.1631, 0.5303], ["C", 0.8328, 0.4986, 0.5301], ["C", 0.9998, 0.8326, 0.5311], ["C", 0.9961, 0.3308, 0.5312], ["Si", 0.1666, 0.6672, 0.4929], ["Si", 0.3336, 0.9993, 0.4934], ["Si", 0.1676, 0.1677, 0.4925], ["Si", 0.3328, 0.5003, 0.4932], ["Si", 0.4996, 0.8322, 0.4933], ["Si", 0.5011, 0.3336, 0.4933], ["Si", 0.6662, 0.6661, 0.493], ["Si", 0.833, 0.9993, 0.4927], ["Si", 0.6664, 0.1661, 0.4931], ["Si", 0.8329, 0.4996, 0.493], ["Si", 0.9998, 0.8326, 0.4933], ["Si", 0.9988, 0.3327, 0.4932], ["C", 0.1667, 0.5, 0.4806], ["C", 0.3333, 0.8333, 0.4806], ["C", 0.1667, 1.0, 0.4806], ["C", 0.3333, 0.3333, 0.4806], ["C", 0.5, 0.6667, 0.4806], ["C", 0.5, 0.1667, 0.4806], ["C", 0.6667, 0.5, 0.4806], ["C", 0.8333, 0.8333, 0.4806], ["C", 0.6667, 1.0, 0.4806], ["C", 0.8333, 0.3333, 0.4806], ["C", 0.0, 0.6667, 0.4806], ["C", 0.0, 0.1667, 0.4806], ["Si", 0.1667, 0.5, 0.4431], ["Si", 0.3333, 0.8333, 0.4431], ["Si", 0.1667, 1.0, 0.4431], ["Si", 0.3333, 0.3333, 0.4431], ["Si", 0.5, 0.6667, 0.4431], ["Si", 0.5, 0.1667, 0.4431], ["Si", 0.6667, 0.5, 0.4431], ["Si", 0.8333, 0.8333, 0.4431], ["Si", 0.6667, 1.0, 0.4431], ["Si", 0.8333, 0.3333, 0.4431], ["Si", 0.0, 0.6667, 0.4431], ["Si", 0.0, 0.1667, 0.4431], ["C", 0.1667, 0.6667, 0.4306], ["C", 0.3333, 0.0, 0.4306], ["C", 0.1667, 0.1667, 0.4306], ["C", 0.3333, 0.5, 0.4306], ["C", 0.5, 0.8333, 0.4306], ["C", 0.5, 0.3333, 0.4306], ["C", 0.6667, 0.6667, 0.4306], ["C", 0.8333, 0.0, 0.4306], ["C", 0.6667, 0.1667, 0.4306], ["C", 0.8333, 0.5, 0.4306], ["C", 0.0, 0.8333, 0.4306], ["C", 0.0, 0.3333, 0.4306], ["Si", 0.1667, 0.6667, 0.3932], ["Si", 0.3333, 0.0, 0.3932], ["Si", 0.1667, 0.1667, 0.3932], ["Si", 0.3333, 0.5, 0.3932], ["Si", 0.5, 0.8333, 0.3932], ["Si", 0.5, 0.3333, 0.3932], ["Si", 0.6667, 0.6667, 0.3932], ["Si", 0.8333, 0.0, 0.3932], ["Si", 0.6667, 0.1667, 0.3932], ["Si", 0.8333, 0.5, 0.3932], ["Si", 0.0, 0.8333, 0.3932], ["Si", 0.0, 0.3333, 0.3932], ["C", 1.0, 0.5, 0.3809], ["C", 0.1667, 0.8333, 0.3809], ["C", 0.0, 0.0, 0.3809], ["C", 0.1667, 0.3333, 0.3809], ["C", 0.3333, 0.6667, 0.3809], ["C", 0.3333, 0.1667, 0.3809], ["C", 0.5, 0.5, 0.3809], ["C", 0.6667, 0.8333, 0.3809], ["C", 0.5, 1.0, 0.3809], ["C", 0.6667, 0.3333, 0.3809], ["C", 0.8333, 0.6667, 0.3809], ["C", 0.8333, 0.1667, 0.3809], ["Si", 1.0, 0.5, 0.3434], ["Si", 0.1667, 0.8333, 0.3434], ["Si", 0.0, 0.0, 0.3434], ["Si", 0.1667, 0.3333, 0.3434], ["Si", 0.3333, 0.6667, 0.3434], ["Si", 0.3333, 0.1667, 0.3434], ["Si", 0.5, 0.5, 0.3434], ["Si", 0.6667, 0.8333, 0.3434], ["Si", 0.5, 1.0, 0.3434], ["Si", 0.6667, 0.3333, 0.3434], ["Si", 0.8333, 0.6667, 0.3434], ["Si", 0.8333, 0.1667, 0.3434], ["C", 0.1667, 0.6667, 0.3309], ["C", 0.3333, 0.0, 0.3309], ["C", 0.1667, 0.1667, 0.3309], ["C", 0.3333, 0.5, 0.3309], ["C", 0.5, 0.8333, 0.3309], ["C", 0.5, 0.3333, 0.3309], ["C", 0.6667, 0.6667, 0.3309], ["C", 0.8333, 0.0, 0.3309], ["C", 0.6667, 0.1667, 0.3309], ["C", 0.8333, 0.5, 0.3309], ["C", 0.0, 0.8333, 0.3309], ["C", 0.0, 0.3333, 0.3309], ["H", 0.1667, 0.6667, 0.3097], ["H", 0.3333, 0.0, 0.3097], ["H", 0.1667, 0.1667, 0.3097], ["H", 0.3333, 0.5, 0.3097], ["H", 0.5, 0.8333, 0.3097], ["H", 0.5, 0.3333, 0.3097], ["H", 0.6667, 0.6667, 0.3097], ["H", 0.8333, 0.0, 0.3097], ["H", 0.6667, 0.1667, 0.3097], ["H", 0.8333, 0.5, 0.3097], ["H", 0.0, 0.8333, 0.3097], ["H", 0.0, 0.3333, 0.3097], ["Si", 0.0013, 0.5022, 0.0005], ["Si", 0.1688, 0.8343, 0.9999], ["Si", 0.0, 0.0022, 0.0011], ["Si", 0.165, 0.3328, 0.9989], ["Si", 0.3337, 0.669, 0.0004], ["Si", 0.3308, 0.1661, 0.9976], ["Si", 0.5017, 0.5029, 0.9991], ["Si", 0.6662, 0.8346, 0.001], ["Si", 0.5012, 0.0011, 0.0004], ["Si", 0.667, 0.333, 0.0003], ["Si", 0.832, 0.6683, 0.0002], ["Si", 0.8338, 0.1684, 0.0002], ["C", 0.1675, 0.6677, 0.0128], ["C", 0.3346, 0.0014, 0.0119], ["C", 0.1668, 0.1676, 0.0124], ["C", 0.3343, 0.5016, 0.0116], ["C", 0.4999, 0.8342, 0.0128], ["C", 0.4998, 0.3343, 0.011], ["C", 0.6666, 0.6683, 0.0128], ["C", 0.8328, 0.0017, 0.0127], ["C", 0.6673, 0.1673, 0.0126], ["C", 0.8334, 0.5015, 0.012], ["C", 0.0007, 0.8341, 0.012], ["C", 0.9989, 0.3345, 0.0122], ["Si", 0.167, 0.6668, 0.05], ["Si", 0.3335, 0.0004, 0.0494], ["Si", 0.167, 0.1669, 0.0495], ["Si", 0.3335, 0.5001, 0.0493], ["Si", 0.4996, 0.8331, 0.05], ["Si", 0.4994, 0.3332, 0.0491], ["Si", 0.6663, 0.6666, 0.0499], ["Si", 0.8333, 0.0006, 0.05], ["Si", 0.6667, 0.1667, 0.0499], ["Si", 0.8332, 0.5002, 0.0497], ["Si", 0.0004, 0.8335, 0.0497], ["Si", 0.9997, 0.3333, 0.0496], ["C", 0.1667, 0.5, 0.0622], ["C", 0.3333, 0.8333, 0.0622], ["C", 0.1667, 1.0, 0.0622], ["C", 0.3333, 0.3333, 0.0622], ["C", 0.5, 0.6667, 0.0622], ["C", 0.5, 0.1667, 0.0622], ["C", 0.6667, 0.5, 0.0622], ["C", 0.8333, 0.8333, 0.0622], ["C", 0.6667, 1.0, 0.0622], ["C", 0.8333, 0.3333, 0.0622], ["C", 0.0, 0.6667, 0.0622], ["C", 0.0, 0.1667, 0.0622], ["Si", 0.1667, 0.5, 0.0998], ["Si", 0.3333, 0.8333, 0.0998], ["Si", 0.1667, 1.0, 0.0998], ["Si", 0.3333, 0.3333, 0.0998], ["Si", 0.5, 0.6667, 0.0998], ["Si", 0.5, 0.1667, 0.0998], ["Si", 0.6667, 0.5, 0.0998], ["Si", 0.8333, 0.8333, 0.0998], ["Si", 0.6667, 1.0, 0.0998], ["Si", 0.8333, 0.3333, 0.0998], ["Si", 0.0, 0.6667, 0.0998], ["Si", 0.0, 0.1667, 0.0998], ["C", 0.1667, 0.6667, 0.1122], ["C", 0.3333, 0.0, 0.1122], ["C", 0.1667, 0.1667, 0.1122], ["C", 0.3333, 0.5, 0.1122], ["C", 0.5, 0.8333, 0.1122], ["C", 0.5, 0.3333, 0.1122], ["C", 0.6667, 0.6667, 0.1122], ["C", 0.8333, 0.0, 0.1122], ["C", 0.6667, 0.1667, 0.1122], ["C", 0.8333, 0.5, 0.1122], ["C", 0.0, 0.8333, 0.1122], ["C", 0.0, 0.3333, 0.1122], ["Si", 0.1667, 0.6667, 0.1496], ["Si", 0.3333, 0.0, 0.1496], ["Si", 0.1667, 0.1667, 0.1496], ["Si", 0.3333, 0.5, 0.1496], ["Si", 0.5, 0.8333, 0.1496], ["Si", 0.5, 0.3333, 0.1496], ["Si", 0.6667, 0.6667, 0.1496], ["Si", 0.8333, 0.0, 0.1496], ["Si", 0.6667, 0.1667, 0.1496], ["Si", 0.8333, 0.5, 0.1496], ["Si", 0.0, 0.8333, 0.1496], ["Si", 0.0, 0.3333, 0.1496], ["C", 1.0, 0.5, 0.162], ["C", 0.1667, 0.8333, 0.162], ["C", 0.0, 0.0, 0.162], ["C", 0.1667, 0.3333, 0.162], ["C", 0.3333, 0.6667, 0.162], ["C", 0.3333, 0.1667, 0.162], ["C", 0.5, 0.5, 0.162], ["C", 0.6667, 0.8333, 0.162], ["C", 0.5, 1.0, 0.162], ["C", 0.6667, 0.3333, 0.162], ["C", 0.8333, 0.6667, 0.162], ["C", 0.8333, 0.1667, 0.162], ["Si", 1.0, 0.5, 0.1995], ["Si", 0.1667, 0.8333, 0.1995], ["Si", 0.0, 0.0, 0.1995], ["Si", 0.1667, 0.3333, 0.1995], ["Si", 0.3333, 0.6667, 0.1995], ["Si", 0.3333, 0.1667, 0.1995], ["Si", 0.5, 0.5, 0.1995], ["Si", 0.6667, 0.8333, 0.1995], ["Si", 0.5, 1.0, 0.1995], ["Si", 0.6667, 0.3333, 0.1995], ["Si", 0.8333, 0.6667, 0.1995], ["Si", 0.8333, 0.1667, 0.1995], ["C", 0.1667, 0.6667, 0.212], ["C", 0.3333, 0.0, 0.212], ["C", 0.1667, 0.1667, 0.212], ["C", 0.3333, 0.5, 0.212], ["C", 0.5, 0.8333, 0.212], ["C", 0.5, 0.3333, 0.212], ["C", 0.6667, 0.6667, 0.212], ["C", 0.8333, 0.0, 0.212], ["C", 0.6667, 0.1667, 0.212], ["C", 0.8333, 0.5, 0.212], ["C", 0.0, 0.8333, 0.212], ["C", 0.0, 0.3333, 0.212], ["H", 0.1667, 0.6667, 0.2332], ["H", 0.3333, 0.0, 0.2332], ["H", 0.1667, 0.1667, 0.2332], ["H", 0.3333, 0.5, 0.2332], ["H", 0.5, 0.8333, 0.2332], ["H", 0.5, 0.3333, 0.2332], ["H", 0.6667, 0.6667, 0.2332], ["H", 0.8333, 0.0, 0.2332], ["H", 0.6667, 0.1667, 0.2332], ["H", 0.8333, 0.5, 0.2332], ["H", 0.0, 0.8333, 0.2332], ["H", 0.0, 0.3333, 0.2332], ["O", 0.9602, 0.6013, 0.6239], ["O", 0.8176, 0.8417, 0.9263], ["Ca", 0.2405, 0.2073, 0.715], ["Ca", 0.0943, 0.3985, 0.664], ["O", 0.5609, 0.316, 0.6366], ["Ca", 0.7301, 0.7412, 0.7976], ["O", 0.3209, 0.1563, 0.9661], ["Nb", 0.6788, 0.2429, 0.6532], ["O", 0.9634, 0.7458, 0.7941], ["O", 0.3489, 0.8322, 0.9233], ["O", 0.4418, 0.3058, 0.687], ["Nb", 0.6595, 0.961, 0.6023], ["O", 0.8685, 0.2969, 0.6451], ["O", 0.8148, 0.1377, 0.5754], ["O", 0.7712, 0.446, 0.6735], ["O", 0.8268, 0.1605, 0.9668], ["O", 0.1557, 0.3245, 0.5759], ["O", 0.5231, 0.8049, 0.6208], ["O", 0.3585, 0.3306, 0.9047], ["Nb", 0.4927, 0.8011, 0.7629], ["O", 0.5424, 0.7713, 0.6794], ["O", 0.6292, 0.8901, 0.7343], ["O", 0.1583, 0.3324, 0.9677], ["O", 0.2495, 0.0393, 0.7422], ["O", 0.9723, 0.7984, 0.6674], ["Ca", 0.6467, 0.4739, 0.5995], ["O", 0.2528, 0.0255, 0.8955], ["Ca", 0.7614, 0.1395, 0.7158], ["Ca", 0.3508, 0.2103, 0.8246], ["Nb", 0.0057, 0.8074, 0.8306], ["O", 0.9869, 0.9988, 0.9685], ["O", 0.5198, 0.6917, 0.9269], ["O", 0.8218, 0.6569, 0.5749], ["Ca", 0.4451, 0.8862, 0.6572], ["O", 0.3415, 0.0605, 0.6526], ["O", 0.2297, 0.5777, 0.6945], ["O", 0.3198, 0.617, 0.7581], ["Nb", 0.1873, 0.1851, 0.5948], ["Nb", 0.3538, 0.2344, 0.6547], ["O", 0.6793, 0.0142, 0.9268], ["O", 0.1159, 0.0472, 0.621], ["O", 0.1727, 0.2158, 0.67], ["Nb", 0.4161, 0.2087, 0.8943], ["O", 0.8217, 0.9974, 0.6219], ["Ca", 0.3054, 0.441, 0.9364], ["Ca", 0.1597, 0.9931, 0.94], ["O", 0.32, 0.3261, 0.6213], ["O", 0.1713, 0.9837, 0.8291], ["Ca", 0.3919, 0.5681, 0.6062], ["Nb", 0.3882, 0.4557, 0.7626], ["Ca", 0.8689, 0.5392, 0.8963], ["Nb", 0.5037, 0.846, 0.942], ["Nb", 0.1375, 0.4971, 0.7252], ["O", 0.5138, 0.9871, 0.5759], ["Nb", 0.4429, 0.1284, 0.7557], ["Nb", 0.1489, 0.657, 0.6026], ["Ca", 0.1342, 0.8057, 0.7616], ["O", 0.4451, 0.3316, 0.7447], ["Nb", 0.8583, 0.6243, 0.6528], ["O", 0.2662, 0.8033, 0.6252], ["Ca", 0.3705, 0.0162, 0.6042], ["O", 0.0209, 0.692, 0.8572], ["O", 0.6623, 0.8357, 0.9682], ["O", 0.7326, 0.6538, 0.6329], ["O", 0.4038, 0.9195, 0.7611], ["O", 0.0528, 0.7159, 0.9187], ["O", 0.1686, 0.8258, 0.9675], ["O", 0.2126, 0.3673, 0.7398], ["O", 0.3365, 0.6872, 0.967], ["O", 0.0125, 0.5183, 0.9678], ["O", 0.4625, 0.1776, 0.7896], ["Ca", 0.8832, 0.3287, 0.5997], ["O", 0.6788, 0.3231, 0.9677], ["O", 0.4908, 0.4991, 0.5753], ["O", 0.608, 0.0913, 0.6254], ["O", 0.5421, 0.1817, 0.918], ["O", 0.6796, 0.8373, 0.5753], ["O", 0.6177, 0.1156, 0.6808], ["O", 0.167, 0.8244, 0.577], ["O", 0.616, 0.2105, 0.7362], ["O", 0.159, 0.5084, 0.6212], ["O", 0.567, 0.6346, 0.7624], ["O", 0.8357, 0.3429, 0.9197], ["O", 0.3536, 0.3918, 0.7957], ["O", 0.5876, 0.8457, 0.7935], ["Ca", 0.8893, 0.8413, 0.6006], ["Nb", 0.6788, 0.6544, 0.9417], ["O", 0.6858, 0.5398, 0.9164], ["O", 0.9815, 0.3364, 0.709], ["O", 0.0096, 0.5166, 0.5744], ["O", 0.8415, 0.8163, 0.8352], ["O", 0.6865, 0.3271, 0.5758], ["Nb", 0.8717, 0.026, 0.9414], ["Ca", 0.2173, 0.8104, 0.8862], ["Ca", 0.9672, 0.006, 0.6578], ["O", 0.0636, 0.6045, 0.7392], ["O", 0.5156, 0.5202, 0.9663], ["O", 0.8396, 0.9826, 0.6952], ["O", 0.8162, 0.6663, 0.9677], ["O", 0.3059, 0.6624, 0.5764], ["Ca", 0.6407, 0.4184, 0.7129], ["O", 0.7081, 0.653, 0.7062], ["O", 0.0236, 0.0265, 0.5735], ["O", 0.4807, 0.2523, 0.8598], ["Nb", 0.1456, 0.6535, 0.9432], ["Nb", 0.6976, 0.2133, 0.9404], ["Nb", 0.6775, 0.8056, 0.7035], ["O", 0.5171, 0.998, 0.9677], ["O", 0.3284, 0.1638, 0.5755], ["O", 0.176, 0.5448, 0.9198], ["O", 0.0148, 0.1305, 0.9204]]}, "definitions": "The barrier for holes is the channel's valence edge less the insulator's, and that for electrons is the insulator's conduction edge less the channel's. By our own rule, the glass's valence edge passes over one filled level for every 20 anions, which in oxides usually puts it 0.2 to 0.7 eV under the highest, and with nitrogen can put it further. Its conduction edge passes over up to as many empty levels that are spread over fewer than ten atoms.", "run_times": ["r²SCAN and HSE06 on the channel's crystal (8 atoms): 8 s on 16 vCPUs (Intel Xeon).", "melt, quench and vibrations of the glass with PET-MAD, 6 runs (99 atoms): 1,328 to 2,521 s each on 4 vCPUs (AMD EPYC, Intel Xeon).", "r²SCAN relaxation of the glass in the DFT code, 6 runs (99 atoms): 115 to 807 s each on 16 vCPUs (AMD EPYC, Intel Xeon).", "levels of the glass in the DFT code, once with HSE06 and twice with dielectric-dependent PBE0, 6 runs (99 atoms): 326 to 483 s each on 16 vCPUs (AMD EPYC, Intel Xeon).", "melt and quench of the insulator on the channel with PET-MAD, 10 runs (279 atoms): 787 to 3,043 s each on 16 vCPUs (AMD EPYC, Intel Xeon).", "r²SCAN relaxation of the stack in the DFT code, 10 runs (375 atoms): 302 to 831 s each on 16 vCPUs (Intel Xeon)."]}